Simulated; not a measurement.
{"formula": "GdFe3(BO3)4", "space_group": "P3_121", "property": "relaxed structure and formation energy", "method": {"name": "r²SCAN+U (U = 2.5 eV on Fe)", "program": "dft", "known_error": "On oxides and halides with a U in our tests, it missed measured formation enthalpies by 0.03 eV per atom and volumes by 1% on average. Its competing phases and elements may have used any of our builds. Put on one zero, their energies agreed within 0.13 meV per atom in nine of ten, but about one magnetic run in fifty ended in another state."}, "notes": ["The hull is built from a list of measured and predicted phases of these elements, in the same method. Most of those were relaxed by a learned potential and then loosely by DFT, which in a few left the potential's cell as it was.", "The energies of the metals with a U, and of O₂, F₂ and Cl₂, each have a shift that is fitted to measured formation enthalpies.", "A label such as Fe1 counts that element's sites, in the structure's order.", "Its gap is called direct or indirect in the zone of the magnetic cell, which is twice as large as the crystal's primitive cell and folds its bands.", "In our tests on oxides, the gap in r²SCAN with a U missed measured ones by 0.5 eV on average, and was about as often too wide as too narrow.", "r²SCAN+U can choose the wrong magnetic order, or give one to a crystal that really has none."], "structure": {"cell": {"a": 9.562, "c": 7.599}, "sites": [["Gd", "3a", 0.3339, 0, "1/3"], ["Fe", "3a", 0.8837, 0, "1/3"], ["Fe", "6c", 0.2122, 0.6637, 0.9897], ["B", "3b", 0.3318, 0, "5/6"], ["B", "3b", 0.7784, 0, "5/6"], ["B", "6c", 0.1236, 0.6749, 0.4868], ["O", "3b", 0.1879, 0, "5/6"], ["O", "3b", 0.922, 0, "5/6"], ["O", "6c", 0.0101, 0.535, 0.8532], ["O", "6c", 0.1207, 0.8151, 0.5133], ["O", "6c", 0.1448, 0.4748, 0.1584], ["O", "6c", 0.1462, 0.7846, 0.147], ["O", "6c", 0.2745, 0.6921, 0.4642]], "relaxed_in": "r²SCAN+U (U = 2.5 eV on Fe)", "before_relaxation": {"source": "a measured one from the Crystallography Open Database", "space_group": "P3_121", "cell": {"a": 9.531, "c": 7.548}, "sites": [["Gd", "3a", 0.3334, 0, "1/3"], ["Fe", "3a", 0.8846, 0, "1/3"], ["Fe", "6c", 0.2141, 0.6644, 0.9918], ["B", "3b", 0.332, 0, "5/6"], ["B", "3b", 0.7777, 0, "5/6"], ["B", "6c", 0.1201, 0.6728, 0.4895], ["O", "3b", 0.1877, 0, "5/6"], ["O", "3b", 0.9218, 0, "5/6"], ["O", "6c", 0.0146, 0.5381, 0.852], ["O", "6c", 0.1194, 0.815, 0.5131], ["O", "6c", 0.1451, 0.4755, 0.1598], ["O", "6c", 0.1467, 0.7844, 0.1485], ["O", "6c", 0.2709, 0.6877, 0.4711]]}}, "values": {"formation_energy_eV_per_atom": -2.486, "energy_above_hull_meV_per_atom": 9, "band_gap_eV": 2.68, "gap_is_direct": false, "least_direct_gap_eV": 2.69, "density_g_per_cm3": 4.64, "volume_Å3_per_atom": 10.03, "magnetic_order": "antiferromagnetic", "kind_of_order_is_decided_in_this_method": true, "net_moment_μB_per_formula_unit": 0.0, "dimensions_of_bonding": 3, "is_polar": false, "nearest_neighbours_Å": {"B–O": 1.36, "Fe–O": 1.97, "Gd–O": 2.35}, "neighbours": {"Gd": "8 O (6 at 2.35 to 2.40 and 2 at 2.88 Å) [2 more O at 3.16 Å]", "Fe1 and Fe2": "6 O at 1.97 to 2.07 Å [FeO₆ octahedron, angles 76 to 102°]", "B1, B2 and B3": "3 O at 1.36 to 1.38 Å", "O1, O2 and O5": "1 B at 1.37 to 1.38 Å and 2 Fe at 2.02 to 2.06 Å", "O3, O4 and O6": "1 B at 1.36 to 1.38 Å, 1 Fe at 1.97 to 1.99 Å (B–O–Fe 129 to 136°) and 1 Gd at 2.35 to 2.40 Å", "O7": "1 B at 1.38 Å, 2 Fe at 2.05 and 2.07 Å and 1 Gd at 2.88 Å"}, "shortest_distances_of_other_pairs_Å": {"Gd–B": 2.97, "Fe–Fe": 3.18, "Gd–Fe": 3.7}, "lowest_mixture_of_other_formulas": [{"formula": "FeBO3", "space_group": "R-3c", "share_of_atoms": 0.75, "formation_energy_eV_per_atom": -2.195, "structure_is_from": "the Materials Project"}, {"formula": "GdBO3", "space_group": "C2/c", "share_of_atoms": 0.25, "formation_energy_eV_per_atom": -3.399, "structure_is_from": "the Materials Project"}], "energy_above_that_mixture_meV_per_atom": 9}, "measured": ["Measured at 90 K: a = 9.531 Å and c = 7.548 Å (Klimin et al., Acta Crystallographica B, 2005; COD 2100205). The relaxed volume is 1.3% larger. In the measured cell, the relaxed fractional coordinates put every atom within 0.07 Å of its measured place.", "The measured magnetic order of its Fe atoms is antiferromagnetic, by antiferromagnetic resonance, on a single crystal, at low temperature (quoted by Fausti et al., arXiv:cond-mat/0604615, 2006).", "The measured Néel temperature of its Fe atoms is 37 K, by specific heat and spectroscopy, on a single crystal (quoted by Fausti et al., arXiv:cond-mat/0604615, 2006).", "The measured direction of the moments is along c, below 9 K, by antiferromagnetic resonance, on a single crystal (quoted by Fausti et al., arXiv:cond-mat/0604615, 2006).", "A real order can be non-collinear, or repeat over a longer distance than any of the few arrangements that are calculated.", "Measured: volume 9.90 Å³/atom (90 K, diffraction)."], "notes_on_the_results": {"notes": ["DFT reaches this structure both by itself and after a learned potential has taken the relaxation's first steps. No distortion of lower symmetry was looked for, except any that an order of spins or orbitals brings, so the crystal may be unstable against one.", "Through its 8 O, Gd shares edges with 2 Fe and 2 B, and corners with 6 Fe and 4 B. Through its 6 O, Fe1 shares edges with 2 Fe, and corners with 2 Gd and 6 B. Through its 6 O, Fe2 shares edges with 1 Gd and 2 Fe, and corners with 2 Gd and 6 B. Through its 3 O, B1 shares corners with 6 Fe. Through its 3 O, B2 shares corners with 2 Gd and 4 Fe. Through its 3 O, B3 shares an edge with 1 Gd, and corners with 1 Gd and 4 Fe.", "The formation energy is relative to ferromagnetic hcp Gd, Fe's fitted energy, α-rhombohedral B and O₂'s fitted energy.", "Another structure of this formula, a measured one (COD 2100206) in space group R32, lies 1 meV per atom above the crystal, which counts as a tie, and has nearly the same volume.", "The relaxed crystal is itself among the listed phases, one from the Materials Project, and the Materials Project or the COD lists a sample in its space group.", "Occupations of the d shells' natural orbitals, out of 1 for each spin, with U = 2.5 eV on Fe: Fe1, majority 1.00 × 3, 0.99 × 2 and minority 0.24 × 2, 0.08 × 2, 0.06; Fe2, majority 1.00 × 3, 0.99 × 2 and minority 0.24 × 2, 0.08 × 2, 0.06."]}, "run_times": {"relaxation_and_ground_state": ["The learned potential PET-OMat, first guess at the structure, which DFT may not use (60 atoms): 16 s on 4 vCPUs (AMD EPYC).", "r²SCAN+U single point, 2 runs (60 atoms, 18 k-points, spin-polarised): 2.0 to 2.6 min each on 4 vCPUs (Intel Xeon).", "r²SCAN+U single point, 57 runs (spin-polarised): from 14 s (60 atoms, 18 k-points, light settings) to 2.9 min (120 atoms, 24 k-points, light settings) on 16 vCPUs, summing to 38 min.", "r²SCAN+U single point (120 atoms, 36 k-points, spin-polarised): 6 s on one H100 GPU.", "r²SCAN+U relaxation (60 atoms, 18 k-points, spin-polarised, 9 steps): 9 s on one H100 GPU.", "r²SCAN+U relaxation, 4 runs (spin-polarised): from 18 s (60 atoms, 12 k-points, 4 steps) to 1.8 min (60 atoms, 18 k-points, 5 steps) on 16 vCPUs, summing to 3.6 min.", "r²SCAN+U single point with band energies (120 atoms, 36 k-points, bands at 44 k-points, spin-polarised): 4.2 min on 16 vCPUs (AMD EPYC).", "r²SCAN+U single point with band energies (120 atoms, 36 k-points, bands at 36 k-points, spin-polarised): 14 s on one H100 GPU.", "Together these used 12 vCPU-hours and 29 s of an H100."]}}